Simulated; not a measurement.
{"formula": "Al2O3", "space_group": "P2_1/c", "property": "effective masses", "method": {"name": "r²SCAN without spin–orbit coupling or phonons, as the bare bands' conductivity masses, averaged over each edge's carriers at 300 K", "program": "The DFT code and BoltzTraP2 26.3.1", "known_error": "We have no test on bands as narrow as its holes', whose masses depend strongly on the functional, and whose real carriers often hop as small polarons, while in our tests the electrons' masses of 12 semiconductors were 8% off HSE06's."}, "notes": ["A carrier's mass is the harmonic mean over directions.", "The distance to the next band is the least at one k-point, among the states within 0.1 eV of the edge.", "The remaining notes are on the crystal's structure and ground state.", "The gap in r²SCAN is typically 20 to 30% too narrow, by our tests."], "structure": {"cell": {"a": 5.343, "b": 8.266, "c": 5.421, "beta": 118.4}, "sites": [["Al", "4e", 0.0345, 0.156, 0.2396], ["Al", "4e", 0.4482, 0.0429, 0.7323], ["O", "4e", 0.1796, 0.2048, 0.5999], ["O", "4e", 0.25, 0.5196, 0.8281], ["O", "4e", 0.3256, 0.6094, 0.3939]], "relaxed_in": "r²SCAN", "starting_structure": "a calculated one from the Alexandria database"}, "values": {"electron_mass_mₑ": 0.41, "electron_masses_by_direction_mₑ": {"at 15° from the normal to the ab plane": 0.4, "across that direction": 0.41}, "electron_density_of_states_mass_mₑ": 0.4, "effective_density_of_conduction_states_at_300_K_per_cm3": 6.4e+18, "conduction_bottom_at": "Γ", "distance_to_the_next_conduction_band_eV": 2.45, "hole_mass_mₑ": 3.8, "hole_masses_by_direction_mₑ": {"along b": 2.7, "at 5° from a": 3.6, "at 5° from the normal to the ab plane": 6.8}, "hole_density_of_states_mass_mₑ": 5.0, "effective_density_of_valence_states_at_300_K_per_cm3": 2.8e+20, "valence_top_at": "Γ", "distance_to_the_next_valence_band_eV": 0.0}, "ground_state": {"method": "r²SCAN", "program": "dft", "energy_above_hull_meV_per_atom": 109, "magnetic_order": "none"}, "notes_on_the_results": {"notes": ["The remaining notes are on the crystal's structure and ground state.", "The crystal lies 109 meV per atom above another structure of this formula, a measured one (COD 2300448) in space group R-3c."]}, "run_times": {"this_property": ["r²SCAN single point with band energies, 5 runs (20 atoms, 48 k-points): from 4 s (bands at 90 k-points) to 11 s (bands at 320 k-points) on 16 vCPUs, summing to 37 s.", "r²SCAN single point with band energies (20 atoms, 48 k-points, bands at 1 k-point): 9 s on 4 vCPUs (Intel Xeon).", "BoltzTraP2, band interpolation and Boltzmann transport (20 atoms, 6 bands, 590 irreducible k-points): 8 s on 4 vCPUs (Intel Xeon).", "Together these used 11 vCPU-minutes."]}}